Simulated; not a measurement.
{"formula": "Ti6WAl5", "space_group": "Cmmm", "property": "orbital make-up of the electronic states", "method": {"name": "r²SCAN, with Löwdin's projections of the states", "program": "our DFT code", "known_error": "In our tests on 61 crystals, our DFT code and VASP agreed within 0.05 eV on a centre and 1 point on a share nine times in ten, but another choice of orbitals often changes a share by 10 to 60% of itself, and typically moves a centre by 0.1 eV, or by 0.3 for an early metal's d and 0.7 for a metal's p."}, "notes": ["Our DFT code projects the states on free atoms' orbitals, made orthogonal by Löwdin's method, and our own script averages over energy, so counts and shares are approximate.", "A shell's centre is the mean energy of the middle 80% of its filled states, over all its element's atoms, and its marks are the means around their 10% and 90% points. Its count includes its share of the bonds, so a formally empty shell has one too.", "Energies are from the Fermi level, and states are counted down to −17 eV. A shell may have gaps between its marks, so its centre is a mean and needn't be a level. Weight in a distant band can pull a mark far out, and the centre too.", "Densities of states are of both spins, and are converged to about 5%, except beside narrow peaks and in dips. Those at the Fermi level are averaged over about 0.1 eV, so beside a steep edge they take in its tail.", "The rest of the states lies in shells that aren't named, such as most elements' outer s, or in no orbital, as between the atoms. Most metals' empty p shells aren't projected on, so their neighbours' counts and shares take in part of that weight.", "These states are calculated without spin–orbit coupling, which would split W 5d."], "values": {"filled_shells": {"Ti 3d": {"electrons_per_atom": 3.0, "centre_eV": -1.57, "lower_mark_eV": -4.0, "upper_mark_eV": -0.2}, "W 5d": {"electrons_per_atom": 5.1, "centre_eV": -2.0, "lower_mark_eV": -3.9, "upper_mark_eV": -0.8}, "Al 3p": {"electrons_per_atom": 2.4, "centre_eV": -2.93, "lower_mark_eV": -6.2, "upper_mark_eV": -0.9}}, "states_at_the_fermi_level_per_eV_per_atom": 0.86, "mean_states_per_eV_per_atom_in_ranges_from_the_fermi_level": {"−1.5 to 0 eV": 0.78, "−0.3 to 0 eV": 0.77, "0 to 0.3 eV": 0.76, "0 to 1.5 eV": 0.84}, "shares_at_the_fermi_level_percent": {"Ti 3d": 78, "Al 3p": 11, "W 5d": 5, "the rest": 7}, "states_at_the_fermi_level_per_eV_per_atom_of_its_element": {"Ti 3d": 1.33, "W 5d": 0.5, "Al 3p": 0.22}}, "structure": {"cell": {"a": 4.128, "b": 12.549, "c": 7.441}, "sites": [["Ti", "4k", 0, 0, 0.24], ["Ti", "8n", 0, 0.3333, 0.245], ["W", "2b", 0.5, 0, 0], ["Al", "2c", 0.5, 0, 0.5], ["Al", "4i", 0, 0.1633, 0], ["Al", "4j", 0, 0.1671, 0.5]], "relaxed_in": "r²SCAN", "starting_structure": "a calculated one from the Alexandria database"}, "ground_state": {"method": "r²SCAN", "program": "our DFT code", "energy_above_hull_meV_per_atom": 40, "magnetic_order": "none"}, "notes_on_the_results": {"notes": ["Within 1.5 eV of the Fermi level the density of states, per eV and atom and averaged over about 0.1 eV, is highest (1.42) at the upper end of that range. Within 1.5 eV of the Fermi level it is lowest (0.61) at −1.15 eV."]}, "run_times": {"this_property": ["Our DFT code, r²SCAN single point with density of states (12 atoms, 405 k-points, 2,601-point k-mesh for the density of states): 35 s on 16 vCPUs (AMD EPYC)."]}}